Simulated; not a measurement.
{"formula": "TlMnNpBr6", "space_group": "P-31c", "property": "refractive index and optical absorption", "method": {"name": "r²SCAN+U+rVV10 by independent particles, moved to HSE06's gap, without excitons, local fields, phonons or spin–orbit coupling", "program": "dft", "known_error": "In our test on PbTe, whose gap spin–orbit coupling nearly closes, this method falsely made it a solar cell of 28% efficiency."}, "notes": ["Spin–orbit coupling, which is left out, splits a partly filled f shell, and may change the gap and this spectrum markedly.", "The onsets share the error of HSE06's gap. We have no test on such magnets, and in our tests on four magnetic dioxides of actinides HSE06 missed the measured gap by 0.3 eV on average.", "The remaining notes are on the crystal's structure and ground state.", "A partly filled 5f shell has several states in r²SCAN, and a calculation can end in one that is up to 0.1 eV per atom above the lowest, with another gap and another ranking of the magnetic orders.", "The ground state's moments on neptunium are the spins alone, without the orbital moments that spin–orbit coupling brings. The real moments on neptunium, and their order, may be quite different, or they may vanish.", "r²SCAN puts the filled 5f levels of neptunium too high and the empty ones too low, so the real gap may be much wider than r²SCAN's, as it was by 1.5 to 2 eV in our tests of three dioxides.", "With spin–orbit coupling a gap in r²SCAN+U+rVV10 is usually too narrow, so it needn't be nearer the real one than the gap without.", "r²SCAN+U+rVV10 can choose the wrong magnetic order, or give one to a crystal that really has none."], "caution": "Some of these results are doubtful; see the notes after them.", "structure": {"cell": {"a": 7.279, "c": 13.653}, "sites": [["Tl", "2b", 0, 0, 0], ["Mn", "2c", "1/3", "2/3", 0.25], ["Np", "2d", "2/3", "1/3", 0.25], ["Br", "12i", 0.0212, 0.3803, 0.1339]], "relaxed_in": "r²SCAN+U+rVV10 (U = 1.7 eV on Mn)", "starting_structure": "a calculated one from the Alexandria database"}, "values": {"refractive_index_at_long_wavelengths": 1.86, "electronic_permittivity": 3.46, "refractive_index_at_589_nm": 1.9, "refractive_index_at_589_nm_by_polarisation": {"across c": 1.92, "along c": 1.87}, "birefringence_at_long_wavelengths": 0.036, "birefringence_at_589_nm": 0.042, "abbe_number": 30, "onset_of_direct_absorption_at_1_per_μm_eV": 4.57, "onset_above_band_gap_eV": 0.88, "onset_of_direct_absorption_at_10_per_μm_eV": 4.66, "direct_absorption_at_589_nm_per_μm": 0, "efficiency_of_an_ideal_solar_cell_0.5_μm_thick_by_direct_absorption_percent": 0.1}, "ground_state": {"method": "r²SCAN+U+rVV10", "program": "dft", "energy_above_hull_meV_per_atom": 75, "magnetic_order": "antiferromagnetic", "kind_of_order_is_decided_in_this_method": false}, "notes_on_the_results": {"notes": ["Spin–orbit coupling takes much of r²SCAN+U+rVV10's gap, so this spectrum, which lacks it, may be far from the real one.", "Every transition is moved up by 1.77 eV, which makes the least direct gap 3.75 eV, as in HSE06. The band gap in HSE06 is 3.69 eV, and without phonons nothing is absorbed between the two.", "The transition across r²SCAN+U+rVV10's least direct gap, at Γ, is forbidden or nearly so: its Kane energy 2|p|²/m is under 0.01 eV. The first transition at that point whose mean Kane energy is 1 eV or more lies 2.86 eV higher.", "Direct absorption that is under 1 per μm, but can still matter in a thick piece, begins at the least direct gap of 3.75 eV.", "Some polarisation reaches 1 per μm at 4.56 eV, and at 4.65 eV all of them do, a spread of 0.09 eV. By axis, it is first reached at 4.56 eV across c and 4.65 eV along c.", "Up to 11 eV, the mean ε₂, smoothed by 0.1 eV, has peaks of 1.4 at 4.8 eV and 6.0 at 7.6 eV.", "In a magnet one shift for all transitions is crude, and those within an ion's own shell, which colour many such crystals, are missing. With Tl and Np, spin–orbit coupling could lower the edge by anything from almost nothing to about 1.2 eV, and no value from this spectrum is corrected for that. If p, d or f levels of Tl and Np form a band edge, spin–orbit coupling mixes them, which can brighten a weak or forbidden transition, though not one that parity forbids, and can shrink the spread between polarisations. r²SCAN+U+rVV10 misplaces the f levels of Np, so the transitions from or to them are unreliable.", "The remaining notes are on the crystal's structure and ground state.", "The magnetic order is undecided, since the lowest states are too close to rank with confidence."]}, "run_times": {"this_property": ["HSE06 single point with band energies (18 atoms, 18 k-points, bands at 3 k-points, spin-polarised): 10 min on 16 vCPUs (Intel Xeon).", "HSE06 single point with band energies (18 atoms, 18 k-points, bands at 3 k-points, spin-polarised): 10 min on 32 vCPUs (Intel Xeon).", "PBEsol+U single point, 2 runs (18 atoms, 2×2×2 k-mesh, spin-polarised): 50 s to 3.3 min each on 4 vCPUs (Intel Xeon).", "PBEsol+U search for the lowest filling of the orbitals (18 atoms, 2×2×2 k-mesh, spin-polarised, light settings): 18 min on 4 vCPUs (Intel Xeon).", "r²SCAN+U+rVV10 single point with independent-particle optics, 2 runs (18 atoms, 75 k-points, spin-polarised): 88 s (1 k-point for the optics, 71 empty bands) and 19 min (141 empty bands, k·p interpolation between the k-points) on 16 vCPUs (Intel Xeon).", "Together these used 15 vCPU-hours."]}}